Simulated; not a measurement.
{"formula": "Sr2GeSi2", "space_group": "C2/m", "property": "electric field gradients and quadrupole couplings", "method": {"name": "r²SCAN", "program": "dft", "known_error": "In our tests on 74 crystals, 83 quadrupole couplings of various elements lay typically 10% from the measured ones, and within 25% four times in five, though small ones can be far off."}, "notes": ["The gradients are for atoms at rest. Vzz is the tensor's principal value of largest size. A coupling is the size of eQVzz/h, for the isotope's tabulated quadrupole moment Q (Stone, IAEA, INDC(NDS)-0833, 2021). A site's number counts its element's sites in the structure's order."], "caution": "Some of these results are doubtful; see the notes after them.", "structure": {"cell": {"a": 11.602, "b": 4.659, "c": 10.51, "beta": 114.19}, "sites": [["Sr", "4i", 0.1072, 0, 0.4093], ["Sr", "4i", 0.2817, 0, 0.8497], ["Ge", "4i", 0.4549, 0, 0.1875], ["Si", "4i", 0.0401, 0, 0.9154], ["Si", "4i", 0.3982, 0, 0.3891]], "relaxed_in": "r²SCAN", "starting_structure": "a calculated one from the Alexandria database"}, "values": {"sites": {"Sr1": {"Vzz_1e21_V_per_m2": -3.17, "asymmetry": 0.64, "isotope": "87Sr", "quadrupole_coupling_size_MHz": 23.3, "highest_NQR_line_MHz": 3.76}, "Sr2": {"Vzz_1e21_V_per_m2": 2.44, "asymmetry": 0.7, "isotope": "87Sr", "quadrupole_coupling_size_MHz": 18.0, "highest_NQR_line_MHz": 2.87}, "Ge": {"Vzz_1e21_V_per_m2": 10.7, "asymmetry": 0.85, "Vzz_axis": "along b", "isotope": "73Ge", "quadrupole_coupling_size_MHz": 50.8, "highest_NQR_line_MHz": 7.95}, "Si1": {"Vzz_1e21_V_per_m2": 4.43, "asymmetry": 0.2}, "Si2": {"Vzz_1e21_V_per_m2": -4.69, "asymmetry": 0.74}}}, "ground_state": {"method": "r²SCAN", "program": "dft", "energy_above_hull_meV_per_atom": 90, "magnetic_order": "none"}, "notes_on_the_results": {"notes": ["By Löwdin's projections, Ge's p orbital along the axis of Vzz holds 0.81 electrons, and the two across it 1.03 each on average. These counts move charge from anions to cations, so they compare only between sites with like neighbours, and to about 0.03 electron. In our tests such counts followed large changes of a gradient, but not always those of about 10%.", "At Sr1, Sr2, Si1 and Si2, a coarser mesh of k-points may change the gradient by up to a quarter, or by 0.04 × 10²¹ V/m² where it is small.", "Where the asymmetry is near 1, Vzz's sign and axis say little."]}, "run_times": {"this_property": ["r²SCAN single point with electric field gradients, 2 runs (10 atoms): 14 s (810 k-points) and 25 s (1,512 k-points) on 16 vCPUs (AMD EPYC).", "r²SCAN single point (10 atoms, 384 k-points): 12 s on 16 vCPUs (Intel Xeon).", "Together these used 14 vCPU-minutes."]}}